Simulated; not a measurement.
{"series": "Guests making the same hops into vacancies of amorphous ZrB₂, in which only the guest changes", "guest": "Si", "host": "amorphous ZrB₂", "what": "One Si atom on a site of Zr, hopping into a vacancy of that site's element beside it. A real glass needn't diffuse by vacancies, which can close up, above all when it's warm.", "method": "Plane-wave PAW DFT in our DFT code, in neutral cells at the host's own lattice, with a Gaussian smearing of 0.1 eV and no vibrational terms. r²SCAN relaxed the atoms to about 0.025 eV/Å, and ran climbing-image elastic bands to 0.06, at the one k-point (¼, ¼, ¼) and without the program's default test that a top has only one unstable direction. Its energies are single points with a search for lower electronic states, on a shifted 2×2×2 mesh, with a smooth cutoff centred on 510 eV, and are extrapolated to no smearing. PBEsol and RPBE have the same structures, scaled to the host's volume in that functional, with no relaxation or search of their own, so a very low barrier can come out negative. They start from r²SCAN's state, or for a foreign guest from V to Ni afresh, with a moment on it.", "search": "The learned potential PET-MAD-S 1.6 tried 24 random vacancies, each with up to three of its nearest like atoms. 23 stayed open at both ends of a hop with a barrier, and each took its easiest such hop. r²SCAN ran 12 of them for the host's own atom, and these are among those that it confirmed. So they aren't a fair sample of all its sites, and probably favour that atom over a guest. A guest starts from that atom's band. The potential also relaxed three bowed paths for it, and r²SCAN ran the lowest that went another way, if that was about as low. Other neighbours' hops, and the vacancy's way back round the guest, weren't tried.", "definitions": "The substitution energy is that of exchanging a host atom for the guest, with both elements as reservoirs. It and the binding count from any lower state to which the host relaxed once its atom was put back (host_settled_by_eV). A vacancy's formation energy is against its own element too. The binding is positive where the guest makes the vacancy cheaper to form. The barrier is the path's top over its start. The activation over the host's own atom is the guest's barrier, less that atom's on the same hop and less the binding. An element's reference is its crystal, relaxed in each functional: diamond-type Si; hexagonal close-packed Zr. A rate is (kT/h) exp(−barrier/kT), with that prefactor assumed, for a guest that is already at the start. It ignores the hop back, and so is no rate of diffusion. Neighbours lie within 0.45 Å of the sum of the two covalent radii. Charges and volumes are Bader's, and are null where the program warned of unstable basins at or beside the guest, and for Be, whose charges proved erratic. Moments are Hirshfeld's, and in a host that is otherwise no magnet a small one on the cell alone may be an artefact. atoms_near lists those within 3.6 Å of the guest, by their x, y and z from it in Å. band is at the one k-point, and gives each image's distance of the guest from its start in Å, and its energy in eV. Of the other bands, an unfinished one was usually stopped as too high, so its top is no saddle, and one to no well ends under 0.05 eV below its top. band's_warnings are the program's own codes. estimated_change_at_a_relaxed_volume_eV comes from the pressures and the bulk modulus, and isn't included in any value.", "lab_check": "This sort of host hasn't been checked. In metallic glasses, changes between guests in the main method's mean activation over the host's own atom missed those in measured activation energies of diffusion by 105% of their size.", "known_errors": "Sites differ, and one guest's barriers in one host scatter by a median 60% of their mean. A missed path leaves a barrier too high. Twice as many bowed paths from another seed moved 48 barriers by a mean of 0.000 eV (0.0% of their mean size). Going from the one k-point to the mesh moved 1309 barriers of voids and vacancies by a mean of 0.05 eV (5% of their mean size), and a 3×3×3 mesh then moved 16 voids' barriers by a mean of 0.02 eV (1% of their mean size). VASP's r²SCAN, on the same structures, differed from 23 barriers by a mean of 0.005 eV (0.5% of their mean size). The test of a top's order left 13 voids' barriers unchanged, 12 of them in metallic glasses. Three more, in trial cells of nitrides, gave no comparison, as the repeat found a lower start. No larger cell was tried.", "the_host": {"cells": "3 periodic cells with no surface, chosen from four or five for a low energy and no strong Bragg peak, though so small a cell can be partly ordered or demixed. Learned potentials quenched them from the melt (NEP89, under 1 GPa, at about 9 and 40 K/ps). The learned PET-MAD-S 1.6 annealed each briefly and kept whichever of 600 or more local disturbances, swaps of unlike atoms among them, lowered it, and r²SCAN relaxed it to about zero stress. Such a glass can still settle further, and a deposited film can be more porous, less pure or crystalline.", "atoms_in_a_cell": {"B": 80, "Zr": 40}, "in_r²SCAN_without_spin": {"density_g_cm3": 5.58, "one_cell's_rough_bulk_modulus_GPa": 190, "states_at_the_Fermi_level_per_eV_and_atom": 0.25, "mean_Bader_charges_e": {"B": -0.79, "Zr": 1.57}}}, "over_the_hops": {"on_Zr_sites": {"substitution_energy_eV": {"count": 4, "mean": {"r²SCAN": 3.02, "PBEsol": 2.85, "RPBE": 2.79}, "r²SCAN's_range": [2.73, 3.47], "r²SCAN's_standard_error": 0.18, "methods'_agreement_beyond_0.05_eV": {"on_each_member's_sign": {"agree": 4, "disagree": 0}, "on_each_pair's_order": {"agree": 5, "disagree": 1}}}, "binding_to_the_vacancy_eV": {"count": 3, "mean": {"r²SCAN": 0.23, "PBEsol": 0.24, "RPBE": 0.23}, "r²SCAN's_range": [0.08, 0.48], "r²SCAN's_standard_error": 0.12, "methods'_agreement_beyond_0.05_eV": {"on_each_member's_sign": {"agree": 3, "disagree": 0}, "on_each_pair's_order": {"agree": 2, "disagree": 0, "too_close_to_tell": 1}}}, "barrier_eV": {"count": 3, "mean": {"r²SCAN": 0.57, "PBEsol": 0.56, "RPBE": 0.55}, "r²SCAN's_range": [0.2, 1.04], "r²SCAN's_standard_error": 0.25, "methods'_agreement_beyond_0.05_eV": {"on_each_member's_sign": {"agree": 3, "disagree": 0}, "on_each_pair's_order": {"agree": 3, "disagree": 0}}}, "activation_over_the_host's_own_atom_eV": {"count": 2, "mean": {"r²SCAN": -0.75, "PBEsol": -0.73, "RPBE": -0.77}, "r²SCAN's_range": [-0.98, -0.53], "r²SCAN's_standard_error": 0.22, "methods'_agreement_beyond_0.05_eV": {"on_each_member's_sign": {"agree": 2, "disagree": 0}, "on_each_pair's_order": {"agree": 1, "disagree": 0}}}}}, "hops": [{"hop": 1, "cell": 1, "between_sites_of": "Zr", "barrier_eV": {"r²SCAN": 0.2, "PBEsol": 0.32, "RPBE": 0.29}, "end_over_start_eV": {"r²SCAN": -0.33, "PBEsol": -0.27, "RPBE": -0.25}, "substitution_energy_eV": {"r²SCAN": 2.74, "PBEsol": 2.54, "RPBE": 2.46}, "binding_to_the_vacancy_eV": {"r²SCAN": 0.08, "PBEsol": 0.12, "RPBE": 0.08}, "activation_over_the_host's_own_atom_eV": {"r²SCAN": -0.98, "PBEsol": -1.0, "RPBE": -0.9}, "barrier_of_the_host's_own_atom_eV": {"r²SCAN": 1.09, "PBEsol": 1.2, "RPBE": 1.11}, "vacancy's_formation_energy_with_no_guest_eV": {"r²SCAN": 4.15, "PBEsol": 4.43, "RPBE": 3.87}, "log10_of_the_hop's_rate_per_s": {"100 °C": {"r²SCAN": 10.2, "PBEsol": 8.5, "RPBE": 9.0, "spread": 1.7}, "400 °C": {"r²SCAN": 11.7, "PBEsol": 10.7, "RPBE": 11.0, "spread": 1.0}}, "in_r²SCAN": {"with_no_vacancy": {"distance_from_the_site_Å": 0.7, "neighbours": {"B": {"count": 2, "shortest_Å": 2.13, "mean_Å": 2.15}, "Zr": {"count": 5, "shortest_Å": 2.81, "mean_Å": 2.95}}, "charge_e": 0.24, "volume_Å³": 15.8, "moment_μB": 0.0}, "at_the_start": {"neighbours": {"B": {"count": 3, "shortest_Å": 2.22, "mean_Å": 2.23}, "Zr": {"count": 3, "shortest_Å": 2.76, "mean_Å": 2.83}}, "charge_e": 0.29, "volume_Å³": 16.4, "moment_μB": 0.0, "atoms_near": "B -1.75 1.36 -0.12; B 0.84 0.56 1.98; B 1.63 0.14 -1.54; B -1.29 -1.05 -2.13; B 2.19 -1.38 -0.82; Zr -0.09 2.62 0.85; Zr 1.21 -1.96 1.61; Zr 2.79 0.81 0.45; B -0.58 -2.52 -1.53; B 1.13 -2.73 -0.98; B -2.27 1.56 1.57; B -2.34 -2.01 -1.16; B 0.34 -0.51 3.26; B 2.34 1.67 -1.78; B -1.62 2.85 -1.08; B -2.83 1.52 -1.36; Zr -3.47 -0.31 0.22; Zr 0.92 -1.45 -3.11; B 1.75 3.02 -0.83"}, "at_the_top": {"neighbours": {"B": {"count": 3, "shortest_Å": 1.97, "mean_Å": 2.1}, "Zr": {"count": 2, "shortest_Å": 2.73, "mean_Å": 2.82}}, "charge_e": 1.11, "volume_Å³": 13.9, "moment_μB": 0.0, "atoms_near": "B -1.09 -1.51 -0.64; B 1.96 -0.36 -0.37; B -1.11 2.02 -0.05; Zr 0.27 1.85 1.99; B -1.98 1.47 1.34; B -1.18 -0.93 -2.47; Zr 1.12 -1.98 -1.81; B 2.15 0.36 -1.98; B 2.65 1.18 -0.57; B -2.75 1.09 -0.01; B 0.40 3.06 -0.08; B -0.37 -3.07 -0.12; B 2.42 -1.89 0.47; B 2.10 2.50 0.39; B -2.13 -2.62 0.30; Zr 3.01 0.23 1.72; B 1.34 -3.23 0.38; B 1.15 -0.03 3.33; B -1.90 0.81 -2.89"}, "moving_most_across_the_top": "the guest", "at_the_end": {"neighbours": {"B": {"count": 5, "shortest_Å": 2.09, "mean_Å": 2.17}, "Zr": {"count": 3, "shortest_Å": 2.74, "mean_Å": 2.78}}, "charge_e": 0.89, "volume_Å³": 11.4, "moment_μB": 0.0}, "jump_Å": 2.49, "neighbours_left_behind": 4, "other_atoms_that_moved_over_1_Å": ["Zr 1.0"], "band": [[0.0, 0.0], [0.5, 0.07], [0.8, 0.18], [1.4, 0.22], [1.9, 0.05], [2.4, -0.26], [2.5, -0.37]], "moved_with_spin": false, "rise_in_the_cell's_pressure_from_start_to_top_GPa": -0.03, "estimated_change_at_a_relaxed_volume_eV": {"barrier": 0.0}}}, {"hop": 2, "cell": 1, "between_sites_of": "Zr", "no_binding": "The guest's places with and without the vacancy are 1.6 Å apart, so the difference between two sites might count as binding.", "doubts": ["At the start, the guest lies over 1 Å from its place in the hop of the host's own atom.", "Some of these results are doubtful; see the notes after them."], "barrier_eV": {"r²SCAN": 1.04, "PBEsol": 0.92, "RPBE": 0.92}, "end_over_start_eV": {"r²SCAN": 1.06, "PBEsol": 0.96, "RPBE": 0.94}, "substitution_energy_eV": {"r²SCAN": 3.47, "PBEsol": 3.58, "RPBE": 3.3}, "barrier_of_the_host's_own_atom_eV": {"r²SCAN": 1.7, "PBEsol": 1.94, "RPBE": 1.72}, "vacancy's_formation_energy_with_no_guest_eV": {"r²SCAN": 3.8, "PBEsol": 4.2, "RPBE": 3.57}, "log10_of_the_hop's_rate_per_s": {"100 °C": {"r²SCAN": -1.2, "PBEsol": 0.5, "RPBE": 0.4, "spread": 1.7}, "400 °C": {"r²SCAN": 5.3, "PBEsol": 6.3, "RPBE": 6.2, "spread": 1.0}}, "in_r²SCAN": {"with_no_vacancy": {"distance_from_the_site_Å": 0.8, "neighbours": {"B": {"count": 4, "shortest_Å": 2.09, "mean_Å": 2.16}, "Zr": {"count": 5, "shortest_Å": 2.79, "mean_Å": 2.96}}, "charge_e": 0.58, "volume_Å³": 15.0, "moment_μB": 0.0}, "at_the_start": {"neighbours": {"B": {"count": 2, "shortest_Å": 2.11, "mean_Å": 2.13}, "Zr": {"count": 4, "shortest_Å": 2.7, "mean_Å": 2.83}}, "charge_e": 0.24, "volume_Å³": 16.2, "moment_μB": 0.0, "atoms_near": "B 1.42 -1.56 0.03; B -0.40 -1.98 0.76; B 0.52 1.87 1.45; B 0.90 -1.59 -1.63; B -0.44 -1.15 2.34; Zr -0.20 0.27 -2.68; Zr 0.67 2.61 -0.69; Zr 2.60 0.25 -1.18; Zr -2.07 -1.82 -1.13; B 0.29 -2.99 -0.64; B -2.64 0.60 -1.62; B -0.85 0.20 3.11; B -1.69 2.16 -1.81; B 3.08 -1.50 0.52; B -0.07 1.93 2.93; B 2.10 2.50 1.34; B -3.57 0.09 -0.13"}, "at_the_top": {"neighbours": {"B": {"count": 3, "shortest_Å": 2.12, "mean_Å": 2.17}, "Zr": {"count": 2, "shortest_Å": 2.76, "mean_Å": 2.88}}, "charge_e": 0.52, "volume_Å³": 16.7, "moment_μB": 0.0, "atoms_near": "B -0.20 -1.51 -1.47; B -1.76 -0.96 0.79; B 1.44 -1.46 -0.90; B 1.96 -1.33 0.92; B -1.01 2.41 0.41; Zr 0.97 0.36 -2.55; Zr -0.05 -2.97 0.39; B -1.73 1.82 1.67; B 0.52 2.98 0.10; B -2.28 -1.99 -0.55; B 0.01 2.56 1.81; B -2.52 0.19 1.86; B 1.59 2.49 -1.12; B 1.08 -1.66 2.57; Zr 3.29 0.61 -0.49; B -0.70 -1.49 -3.02; Zr -0.91 2.73 -1.88"}, "moving_most_across_the_top": "B, 2.6 Å from the guest", "at_the_end": {"neighbours": {"B": {"count": 4, "shortest_Å": 2.14, "mean_Å": 2.22}, "Zr": {"count": 3, "shortest_Å": 2.79, "mean_Å": 3.0}}, "charge_e": 0.49, "volume_Å³": 16.9, "moment_μB": 0.0}, "jump_Å": 2.26, "neighbours_left_behind": 4, "other_atoms_that_moved_over_1_Å": [], "band": [[0.0, 0.0], [0.1, 0.03], [0.3, 0.09], [0.7, 0.27], [1.1, 0.57], [1.4, 0.75], [1.9, 0.73], [1.9, 0.74], [1.9, 0.85], [2.1, 0.96], [2.3, 0.95]], "other_bands'_tops_eV": ["0.96 (to no well)"], "moved_with_spin": false, "rise_in_the_cell's_pressure_from_start_to_top_GPa": 0.31, "estimated_change_at_a_relaxed_volume_eV": {"barrier": 0.0}}, "notes_on_the_results": {"doubts": ["The end lies under 0.05 eV below the top, on the band or in the single points, so the guest may fall straight back."]}}, {"hop": 3, "cell": 2, "between_sites_of": "Zr", "no_barrier": "From both sites the guest relaxed to within 1 Å of one place, so it makes no hop between them.", "substitution_energy_eV": {"r²SCAN": 3.12, "PBEsol": 2.87, "RPBE": 2.89}, "binding_to_the_vacancy_eV": {"r²SCAN": 0.48, "PBEsol": 0.46, "RPBE": 0.44}, "barrier_of_the_host's_own_atom_eV": {"r²SCAN": 1.54, "PBEsol": 1.71, "RPBE": 1.58}, "vacancy's_formation_energy_with_no_guest_eV": {"r²SCAN": 5.12, "PBEsol": 5.4, "RPBE": 4.78}, "in_r²SCAN": {"with_no_vacancy": {"distance_from_the_site_Å": 0.6, "neighbours": {"B": {"count": 3, "shortest_Å": 2.14, "mean_Å": 2.22}, "Zr": {"count": 4, "shortest_Å": 2.74, "mean_Å": 2.85}}, "charge_e": 0.41, "volume_Å³": 14.0, "moment_μB": 0.0}, "at_the_start": {"neighbours": {"B": {"count": 4, "shortest_Å": 2.07, "mean_Å": 2.18}, "Zr": {"count": 4, "shortest_Å": 2.86, "mean_Å": 3.01}}, "charge_e": 0.88, "volume_Å³": 13.3, "moment_μB": 0.0, "atoms_near": "B -0.40 -2.01 -0.28; B 1.63 0.03 -1.33; B 0.82 0.69 1.94; B -1.33 -1.52 1.16; B 0.80 1.52 -1.74; B -2.57 -0.40 0.61; Zr -0.38 -1.06 -2.63; B -0.01 2.22 1.91; Zr 2.46 1.64 0.47; Zr -1.50 0.41 2.61; Zr -2.62 1.31 -1.15; B -0.37 2.80 -1.70; B -1.51 2.70 1.33; B 3.31 -0.33 -0.84; B -1.16 3.24 -0.25; B 0.84 -3.27 -0.72; B 2.51 0.24 2.54"}}}, {"hop": 4, "cell": 3, "between_sites_of": "Zr", "doubts": ["Some of these results are doubtful; see the notes after them."], "barrier_eV": {"r²SCAN": 0.46, "PBEsol": 0.43, "RPBE": 0.45}, "end_over_start_eV": {"r²SCAN": 0.14, "PBEsol": 0.15, "RPBE": 0.17}, "substitution_energy_eV": {"r²SCAN": 2.73, "PBEsol": 2.43, "RPBE": 2.53}, "binding_to_the_vacancy_eV": {"r²SCAN": 0.14, "PBEsol": 0.15, "RPBE": 0.16}, "activation_over_the_host's_own_atom_eV": {"r²SCAN": -0.53, "PBEsol": -0.46, "RPBE": -0.63}, "barrier_of_the_host's_own_atom_eV": {"r²SCAN": 0.85, "PBEsol": 0.74, "RPBE": 0.92}, "vacancy's_formation_energy_with_no_guest_eV": {"r²SCAN": 3.72, "PBEsol": 4.1, "RPBE": 3.45}, "log10_of_the_hop's_rate_per_s": {"100 °C": {"r²SCAN": 6.7, "PBEsol": 7.0, "RPBE": 6.8, "spread": 0.3}, "400 °C": {"r²SCAN": 9.7, "PBEsol": 9.9, "RPBE": 9.8, "spread": 0.2}}, "in_r²SCAN": {"with_no_vacancy": {"distance_from_the_site_Å": 0.5, "neighbours": {"B": {"count": 4, "shortest_Å": 2.02, "mean_Å": 2.12}, "Zr": {"count": 5, "shortest_Å": 2.83, "mean_Å": 2.96}}, "charge_e": 0.92, "volume_Å³": 11.7, "moment_μB": 0.0}, "at_the_start": {"neighbours": {"B": {"count": 5, "shortest_Å": 2.13, "mean_Å": 2.18}, "Zr": {"count": 4, "shortest_Å": 2.9, "mean_Å": 2.97}}, "charge_e": 0.83, "volume_Å³": 14.1, "moment_μB": 0.0, "atoms_near": "B 1.69 0.28 -1.27; B -1.30 -0.13 -1.70; B 0.38 -0.74 -2.00; B -1.26 0.49 1.70; B 0.26 -0.27 2.28; Zr 0.08 1.90 -2.19; B -2.65 -0.47 1.10; B 0.14 -2.76 0.96; B 2.93 0.30 -0.09; Zr -2.34 1.81 -0.17; Zr 1.98 -2.12 -0.62; B 1.01 -1.88 2.07; Zr -1.07 -2.61 -1.15; B -1.51 2.21 2.12"}, "at_the_top": {"neighbours": {"B": {"count": 3, "shortest_Å": 2.1, "mean_Å": 2.25}, "Zr": {"count": 3, "shortest_Å": 2.92, "mean_Å": 3.03}}, "charge_e": 0.47, "volume_Å³": 18.8, "moment_μB": 0.0, "atoms_near": "B -0.35 -1.26 1.65; B -1.91 -0.59 1.13; B 1.10 -0.86 -1.90; B 2.28 -0.80 -0.70; B -2.14 1.13 1.55; Zr -0.53 0.79 -2.76; Zr 2.20 -1.19 1.75; B -0.27 -1.81 -2.48; Zr -2.92 0.72 -0.76; B -1.79 2.61 0.50; B 3.25 0.34 0.18; B 0.38 -2.94 1.42; B -1.94 -1.25 -2.34; B 0.19 -1.12 3.22; B -1.70 2.66 -1.46; Zr 2.44 1.19 -2.31"}, "moving_most_across_the_top": "the guest", "at_the_end": {"neighbours": {"B": {"count": 3, "shortest_Å": 2.1, "mean_Å": 2.17}, "Zr": {"count": 2, "shortest_Å": 2.82, "mean_Å": 2.96}}, "charge_e": 0.57, "volume_Å³": 18.6, "moment_μB": 0.0}, "jump_Å": 1.92, "neighbours_left_behind": 5, "other_atoms_that_moved_over_1_Å": [], "band": [[0.0, 0.0], [0.3, 0.09], [0.7, 0.24], [1.1, 0.34], [1.4], [1.6, 0.25], [1.9, 0.12], [1.9, 0.08]], "moved_with_spin": false, "rise_in_the_cell's_pressure_from_start_to_top_GPa": -0.21, "estimated_change_at_a_relaxed_volume_eV": {"barrier": -0.01}}, "notes_on_the_results": {"doubts": ["At the end, the guest lies over 1 Å from its place in the hop of the host's own atom."]}}], "run_times": ["r²SCAN relaxations and elastic bands in our DFT code, for a hop into a vacancy, 4 runs (119 atoms): 21 to 36 s each on one H200.", "searches for lower electronic states, and single points in r²SCAN, PBEsol and RPBE, in our DFT code, 5 runs (119 to 120 atoms): 20 to 60 s each on one H200.", "a search for paths on the learned potential PET-MAD-S 1.6, 4 runs (119 atoms): 82 to 847 s each on 4 vCPUs (AMD EPYC).", "r²SCAN relaxations and elastic bands in our DFT code, for a hop into a vacancy, 4 runs (119 atoms): 26 to 68 s each on one H100.", "searches for lower electronic states, and single points in r²SCAN, PBEsol and RPBE, in our DFT code, 10 runs (119 to 120 atoms): 22 to 55 s each on one H100.", "r²SCAN relaxations in our DFT code, of a guest on the host's site, 4 runs (120 atoms): 97 to 474 s each on 8 vCPUs (AMD EPYC, Intel Xeon).", "r²SCAN relaxation of an element's crystal in our DFT code, 2 runs (2 atoms): 6 to 12 s each on 8 vCPUs (AMD EPYC).", "PBEsol relaxation of an element's crystal in our DFT code, 2 runs (2 atoms): 5 to 8 s each on 8 vCPUs (AMD EPYC).", "RPBE relaxation of an element's crystal in our DFT code, 2 runs (2 atoms): 6 to 9 s each on 8 vCPUs (AMD EPYC)."]}